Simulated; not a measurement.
{"formula": "ZrMo2", "space_group": "Fd-3m", "property": "the elastic constants, and the bulk, shear and Young's moduli", "method": {"name": "small strains, starting from the crystal as relaxed in SCAN", "program": "VASP 6.6.1", "run_in": "SCAN", "as_run": ["VASP strained the relaxed crystal, in SCAN."], "in_general": "The cell is strained slightly along each independent direction, its atoms are relaxed, and the elastic constants are read from the stresses, in the ground state's own method and magnetic order. The moduli are Hill's means for a dense polycrystal at 0 K. They say how a perfect crystal gives at first, and nothing of when it yields or breaks. Our DFT code, VASP or ABINIT gives the forces and stresses, and our own scripts fit the constants to them. Outside our DFT code they also relax the atoms, and they correct VASP's stress for its cutoff."}, "notes": ["VASP strained the relaxed crystal, in SCAN."], "values": {"bulk_modulus_in_GPa": 199, "shear_modulus_in_GPa": 57, "Young's_modulus_in_GPa": 157}, "structure": {"origin_choice": 2, "cell": {"a": 7.575}, "sites": [["Zr", "8a", 0.125, 0.125, 0.125], ["Mo", "16d", 0.5, 0.5, 0.5]], "relaxed_in": "SCAN", "starting_structure": "a measured one from the Crystallography Open Database"}, "notes_on_the_results": {"notes": ["Elastic constants in GPa (atoms relaxed under strains of about 2%): C₁₁ = 262, C₁₂ = 168, C₄₄ = 65.4.", "A polycrystal, by Hill's mean: bulk modulus 199 GPa, shear modulus 57.4 GPa, Young's modulus 157 GPa, Poisson's ratio 0.37."]}, "run_times": {"this_calculation": ["The learned potential PET-OMat, finite-difference Hessian to precondition DFT's relaxation, 2 runs (6 atoms): 10 to 11 s each on 4 vCPUs (AMD EPYC).", "VASP, SCAN relaxation in a fixed cell for the elastic constants (6 atoms, 13×13×13 k-mesh, 3 steps): 8.3 min on 32 vCPUs (AMD EPYC).", "VASP, SCAN relaxation in a fixed cell for the elastic constants (6 atoms, 13×13×13 k-mesh, 2 steps): 9.3 min on 16 vCPUs (Intel Xeon).", "Together these used 6.9 vCPU-hours."]}}